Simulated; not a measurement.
{"property": "binding energies and charge levels of a defect pair", "host": "4H-SiC", "formula": "SiC", "space_group": "P6_3mc", "defect": "an interstitial C next to an interstitial O", "symbol": "C_i–O_i", "method": "The defects' values and the gaps are calculated by DFT, and not measured. The main ones are the hybrid HSE06's, with r²SCAN's beside them where those were obtained. The program is the DFT code, a plane-wave PAW code, at 420 eV, with one mean-value k-point in each supercell. In every functional the cell is held at r²SCAN's lattice, and the host's sites and the distances between them are r²SCAN's. At each charge r²SCAN relaxed many starts in the small cell (sites, bonds made or broken, spins and random moves), and the best of those in the main cell. HSE06 then relaxed the best few at the charges that might be stable, with further starts where a carrier might settle on one atom. In the main cell the lowest states' energies add r²SCAN's change from that k-point to a 2×2×2 mesh. Charged cells have Kumagai and Oba's correction (Phys. Rev. B 89, 195205), by our own code, with the static permittivity. Band edges are the perfect crystal's in the same functional, a hybrid's from a coarse mesh plus r²SCAN's change to a fine one, and they aren't shifted to the measured gap. As a check of the size, r²SCAN's lowest structures were relaxed again in the large cell. There is no spin–orbit coupling, dispersion term or vibrational energy. Each run's spin is collinear and fixed. Open shells with no net spin were tried only on dangling bonds in a covalent crystal, or where some moments had turned over by themselves. Holes on separate anions were mostly tried only with parallel spins, so their net spin is undecided.", "known_error": "Against 60 measured levels of pairs, most of them in Si and none a deep one in an oxide, this method's HSE06 missed by 0.09 eV on average and by at most 0.42, so close levels or spins may be in the wrong order, and 14 of the 60 came out metastable or at or beyond a band's edge. Against 18 measured binding energies HSE06 missed by 0.21 eV on average and by at most 0.74, nearly always binding too strongly. Other functionals' values weren't checked against measurements. Levels in wide-gap oxides and nitrides are probably less sure, since they move with the share of exact exchange. The large cell moved about 95% of r²SCAN's levels and bindings by 0.09 eV or less, though it tends to move a layered host's further. Searching 61 defects again, with three times the random moves, found a lower state in HSE06 for 5 of them, by 0.2 to 0.5 eV, and at 7 of 183 stable charges.", "definitions": "The two parts are nearest neighbours of their kinds of site, and an interstitial lies beside its partner or on an atom beside it. A binding energy is the separate parts' energy less the pair's, so it's positive where they attract. At a fixed charge the parts share it in the cheapest way that their counted states allow, which may leave a hole (h⁺) or an electron (e⁻) to the crystal. At a given Fermi level each has its own stable charge, and electrons come and go at that level. A neutral defect is the lowest of its neutral state and its charged ones with their carriers given to the crystal, at the band's edge or self-trapped. Each charge has the lowest sites, shape and spin that were found for it, so a level may join states on unlike sites. Levels are thermodynamic. Stable charges, structures and unlabelled values are HSE06's. A level at or just beyond an edge is of a localised state, and may lie inside the real gap, above all where HSE06's is too narrow. Another functional's values are for the same charges, from its own valence band, and may lie outside its own gap. They're left out where no such state was obtained in it, or its lowest isn't counted. A state isn't counted if a carrier has over 30% of its weight spread on the far half of the atoms, so shallow, hydrogen-like levels are missing, and such a donor or acceptor shows as charged across the gap. Nor is one in which the host breaks down at an extreme charge, by joining its anions with more holes than the parts bring or by further atoms leaving their sites, though most that have a milder charge's shape do count, as do most pairs with v_O at +2. Such states weren't searched in full. A state's energy is its cell's less the perfect cell's, with its electrons exchanged at the valence band's top and no reservoir for its atoms. Its nearest atoms are in Å from its middle. An atom's moment is the spin in its share of the cell, which can be a neighbour's dangling bond's. A small v is a vacancy.", "notes_with_values_in_HSE06_unless_they_name_another_method": ["Some of these results are doubtful; see the notes after them."], "band_gap_eV": {"HSE06": 3.14, "r2SCAN": 2.6}, "binding_energies": {"at_fixed_charge": [{"reaction": "C_i(+2) + O_i(0) → C_i–O_i(+2)", "binding_eV": {"HSE06": 2.97, "r2SCAN": 2.8, "r2SCAN_in_the_large_cell": 2.83}}, {"reaction": "C_i(+1) + O_i(0) → C_i–O_i(+1)", "binding_eV": {"HSE06": 2.83, "r2SCAN": 2.66, "r2SCAN_in_the_large_cell": 2.69}}, {"reaction": "C_i(0) + O_i(0) → C_i–O_i(0)", "binding_eV": {"HSE06": 2.4, "r2SCAN": 2.18, "r2SCAN_in_the_large_cell": 2.16}}, {"reaction": "C_i(-1) + O_i(0) → C_i–O_i(-1)", "binding_eV": {"HSE06": 2.19, "r2SCAN": 2.12, "r2SCAN_in_the_large_cell": 2.15}}, {"reaction": "C_i(0) + O_i(-2) → C_i–O_i(-2)", "binding_eV": {"HSE06": 1.7, "r2SCAN": 1.33, "r2SCAN_in_the_large_cell": 1.38}}], "by_fermi_level_in_HSE06": [{"fermi_level": "the valence band's top", "reaction": "C_i(+2) + O_i(+1) + e⁻ → C_i–O_i(+2)", "binding_eV": {"HSE06": 2.6}}, {"fermi_level": "mid-gap", "reaction": "C_i(0) + O_i(0) → C_i–O_i(+1) + e⁻", "binding_eV": {"HSE06": 2.82}}, {"fermi_level": "the conduction band's bottom", "reaction": "C_i(-2) + O_i(-2) → C_i–O_i(-2) + 2 e⁻", "binding_eV": {"HSE06": 0.74}}], "between_neutral_defects_in_HSE06": {"binding_eV": {"HSE06": 2.4}, "with_their_carriers_in_the_crystal": []}}, "stable_charges_in_HSE06": [2, 1, 0, -1, -2], "charge_transition_levels": [{"transition": "(+2/+1)", "above_valence_band_eV": {"HSE06": 1.14, "r2SCAN": 0.77, "r2SCAN_in_the_large_cell": 0.77}, "below_conduction_band_in_HSE06_eV": 2.0}, {"transition": "(+1/0)", "above_valence_band_eV": {"HSE06": 1.99, "r2SCAN": 1.63, "r2SCAN_in_the_large_cell": 1.63}, "below_conduction_band_in_HSE06_eV": 1.15}, {"transition": "(0/-1)", "above_valence_band_eV": {"HSE06": 2.75, "r2SCAN": 2.24, "r2SCAN_in_the_large_cell": 2.24}, "below_conduction_band_in_HSE06_eV": 0.39}, {"transition": "(-1/-2)", "above_valence_band_eV": {"HSE06": 2.93, "r2SCAN": 2.64, "r2SCAN_in_the_large_cell": 2.57}, "below_conduction_band_in_HSE06_eV": 0.21}], "parts_alone": {"C_i": {"stable_charges_in_HSE06": [2, 1, 0, -1, -2], "charge_transition_levels": [{"transition": "(+2/+1)", "above_valence_band_eV": {"HSE06": 0.99, "r2SCAN": 0.63, "r2SCAN_in_the_large_cell": 0.63}, "below_conduction_band_in_HSE06_eV": 2.15}, {"transition": "(+1/0)", "above_valence_band_eV": {"HSE06": 1.56, "r2SCAN": 1.15, "r2SCAN_in_the_large_cell": 1.11}, "below_conduction_band_in_HSE06_eV": 1.58}, {"transition": "(0/-1)", "above_valence_band_eV": {"HSE06": 2.54, "r2SCAN": 2.18, "r2SCAN_in_the_large_cell": 2.23}, "below_conduction_band_in_HSE06_eV": 0.6}, {"transition": "(-1/-2)", "above_valence_band_eV": {"HSE06": 2.78, "r2SCAN": 2.41, "r2SCAN_in_the_large_cell": 2.27}, "below_conduction_band_in_HSE06_eV": 0.36}]}, "O_i": {"stable_charges_in_HSE06": [1, 0, -2], "charge_transition_levels": [{"transition": "(+1/0)", "above_valence_band_eV": {"HSE06": 0.37, "r2SCAN": 0.06, "r2SCAN_in_the_large_cell": 0.1}, "below_conduction_band_in_HSE06_eV": 2.77}, {"transition": "(0/-2)", "above_valence_band_eV": {"HSE06": 2.49, "r2SCAN": 2.01, "r2SCAN_in_the_large_cell": 2.01}, "below_conduction_band_in_HSE06_eV": 0.65}], "levels_of_metastable_charges_between": [{"transition": "(-1/-2)", "above_valence_band_eV": {"HSE06": 1.64, "r2SCAN": 1.19}, "below_conduction_band_in_HSE06_eV": 1.5}]}}, "states": [{"method": "HSE06, with r²SCAN's change to the finer mesh in its energy", "charge": 2, "stable_for_fermi_levels_eV": [0.0, 1.14], "net_spin_μB": 0, "structure": "One C lies between the sites, with 2 C at 1.38 to 1.43 Å and 1 Si at 1.76 Å. One O lies 0.84 Å from a 4-fold site of C, with 1 C at 1.44 Å and 2 Si at 1.68 to 1.73 Å. Those two atoms are 2.17 Å apart. Of the host's other atoms, these have drawn apart: Si–C from 1.89 to 2.81 Å and Si–C from 1.89 to 2.93 Å.", "energy_eV": {"HSE06": -813.343}, "of_which_Kumagai_Oba_correction_eV": 0.895, "nearest_atoms": ["C 0.00 -0.31 1.04", "O 0.00 0.31 -1.04", "C -0.01 -0.77 2.35", "C 0.00 0.90 0.28", "Si 0.00 0.79 -2.65", "Si 0.00 -1.31 -0.41", "C 0.00 -1.03 -3.05", "Si 1.62 0.06 2.89", "Si -1.63 0.06 2.89"]}, {"method": "HSE06, with r²SCAN's change to the finer mesh in its energy", "charge": 1, "stable_for_fermi_levels_eV": [1.14, 1.99], "net_spin_μB": 1, "structure": "One C lies between the sites, with 2 C at 1.43 to 1.48 Å and 1 Si at 1.72 Å. One O lies 0.85 Å from a 4-fold site of C, with 1 C at 1.45 Å and 2 Si at 1.66 to 1.74 Å. Those two atoms are 2.18 Å apart. Of the host's other atoms, these have drawn apart: Si–C from 1.89 to 2.90 Å and Si–C from 1.89 to 2.79 Å. Its largest moments, in μB, are 0.51 on C.", "energy_eV": {"HSE06": -812.206}, "of_which_Kumagai_Oba_correction_eV": 0.283, "nearest_atoms": ["C 0.00 -0.29 1.05", "O 0.00 0.29 -1.05", "C 0.00 -0.78 2.40", "C 0.00 0.95 0.25", "Si 0.00 0.76 -2.65", "Si 0.00 -1.30 -0.35", "C 0.00 -1.05 -3.07", "Si 1.60 0.01 2.89", "Si -1.60 0.02 2.89"]}, {"method": "HSE06, with r²SCAN's change to the finer mesh in its energy", "charge": 0, "stable_for_fermi_levels_eV": [1.99, 2.75], "net_spin_μB": 0, "structure": "One C lies between the sites, with 2 C at 1.52 to 1.53 Å and 2 Si at 1.72 to 2.01 Å. One O lies 0.84 Å from a 4-fold site of C, with 1 C at 1.46 Å and 2 Si at 1.66 to 1.74 Å. Those two atoms are 2.23 Å apart. Of the host's other atoms, these have drawn apart: Si–C from 1.89 to 2.89 Å and Si–C from 1.89 to 2.68 Å.", "energy_eV": {"HSE06": -810.213}, "of_which_Kumagai_Oba_correction_eV": 0, "nearest_atoms": ["C -0.19 -0.25 1.07", "O 0.19 0.25 -1.07", "C 0.22 0.94 0.22", "C 0.28 -0.87 2.37", "Si 0.20 0.72 -2.66", "Si 0.11 -1.29 -0.27", "Si -1.34 -0.04 2.71", "C 0.19 -1.08 -3.10", "Si -1.41 1.79 0.37", "C -1.39 1.79 2.23"], "next_state_found": {"method": "HSE06", "higher_by_eV": {"HSE06": 0.52}, "net_spin_μB": 0, "structure": "One O lies 0.96 Å from a 4-fold site of C, with 2 Si at 1.61 to 1.68 Å and 1 C at 2.01 Å. One C lies between the sites, with 2 C at 1.38 to 1.47 Å and 2 Si at 1.81 to 2.02 Å. One C lies between the sites, with 1 C at 1.38 Å and 2 Si at 1.85 to 1.86 Å. Of the host's other atoms, these have drawn apart: Si–C from 1.88 to 2.75 Å."}}, {"method": "HSE06, with r²SCAN's change to the finer mesh in its energy", "charge": -1, "stable_for_fermi_levels_eV": [2.75, 2.93], "net_spin_μB": 1, "structure": "One O lies between the sites, with 1 C at 1.41 Å and 3 Si at 1.93 to 1.94 Å. One C lies 0.83 Å from a 4-fold site of C, with 1 C at 1.40 Å, 1 O at 1.41 Å and 2 Si at 1.83 to 1.84 Å. Those two atoms are 1.41 Å apart. Of the host's other atoms, these have drawn apart: Si–C from 1.88 to 2.61 Å and Si–C from 1.88 to 2.57 Å. Its largest moments, in μB, are 0.57 on C.", "energy_eV": {"HSE06": -807.465}, "of_which_Kumagai_Oba_correction_eV": 0.051, "nearest_atoms": ["C 0.00 0.38 0.60", "O 0.00 -0.38 -0.60", "C 0.03 1.71 0.15", "Si -1.69 0.08 1.26", "Si 1.69 0.09 1.26", "Si 0.01 1.26 -1.61", "Si -1.47 -1.39 -1.35", "Si 1.48 -1.39 -1.35", "C -1.61 0.36 -2.16", "C 1.66 -1.62 0.55", "C 1.62 0.36 -2.16", "C -1.65 -1.64 0.55", "C 0.00 -2.37 -2.05"], "next_state_found": {"method": "HSE06", "higher_by_eV": {"HSE06": 0.49}, "net_spin_μB": 1, "structure": "One C lies between the sites, with 2 C at 1.52 to 1.53 Å and 2 Si at 1.72 to 2.02 Å. One O lies 0.86 Å from a 4-fold site of C, with 1 C at 1.46 Å and 2 Si at 1.71 to 1.73 Å. Those two atoms are 2.24 Å apart. Of the host's other atoms, these have drawn apart: Si–C from 1.89 to 2.94 Å and Si–C from 1.89 to 2.70 Å. Its largest moments, in μB, are 0.18 on Si."}}, {"method": "HSE06, with r²SCAN's change to the finer mesh in its energy", "charge": -2, "stable_for_fermi_levels_eV": [2.93, 3.14], "net_spin_μB": 0, "structure": "One O lies between the sites, with 1 C at 1.42 Å and 3 Si at 1.86 to 2.02 Å. One C lies 0.97 Å from a 4-fold site of C, with 1 O at 1.42 Å, 1 C at 1.47 Å and 2 Si at 1.74 to 1.88 Å. Those two atoms are 1.42 Å apart. Of the host's other atoms, these have drawn apart: Si–C from 1.88 to 2.86 Å.", "energy_eV": {"HSE06": -804.532}, "of_which_Kumagai_Oba_correction_eV": 0.425, "nearest_atoms": ["C -0.07 0.34 0.62", "O 0.07 -0.34 -0.62", "C 0.56 1.63 0.28", "Si -1.68 0.13 1.22", "Si -1.33 -1.31 -1.36", "Si 0.23 1.28 -1.52", "Si 1.75 0.37 1.11", "Si 1.65 -1.34 -1.38", "C -1.46 0.47 -2.15", "C -1.56 -1.61 0.52", "C 1.81 -1.47 0.50", "C 1.78 0.41 -2.18", "C 0.15 -2.30 -2.09", "Si 0.16 -2.26 1.09"], "next_state_found": {"method": "HSE06, with r²SCAN's change to the finer mesh in its energy", "higher_by_eV": {"HSE06": 0.23}, "net_spin_μB": 0, "structure": "One O lies between the sites, with 1 C at 1.43 Å and 3 Si at 1.90 to 1.95 Å. One C lies 0.85 Å from a 4-fold site of C, with 1 O at 1.43 Å, 1 C at 1.45 Å and 2 Si at 1.80 to 1.81 Å. Those two atoms are 1.43 Å apart. Of the host's other atoms, these have drawn apart: Si–C from 1.88 to 2.64 Å and Si–C from 1.88 to 2.53 Å."}}, {"method": "HSE06, with r²SCAN's change to the finer mesh in its energy", "charge": -3, "stable_for_fermi_levels_eV": null, "net_spin_μB": 1, "structure": "One O lies between the sites, with 4 Si at 1.81 to 1.87 Å and 2 C at 2.32 to 2.33 Å. One C lies 0.82 Å from a 4-fold site of C, with 1 C at 1.45 Å and 3 Si at 1.80 to 1.94 Å. Those two atoms are 2.47 Å apart. Of the host's other atoms, these have drawn apart: Si–C from 1.88 to 2.82 Å. Its largest moments, in μB, are 0.31 on C and 0.27 on C.", "energy_eV": {"HSE06": -800.75}, "of_which_Kumagai_Oba_correction_eV": 1.11}, {"method": "HSE06, with r²SCAN's change to the finer mesh in its energy", "charge": -4, "stable_for_fermi_levels_eV": null, "net_spin_μB": 0, "structure": "One O lies between the sites, with 4 Si at 1.80 to 1.84 Å and 3 C at 2.33 to 2.35 Å. One C lies 0.86 Å from a 4-fold site of C, with 1 C at 1.55 Å and 3 Si at 1.76 to 1.85 Å. Those two atoms are 2.51 Å apart. Of the host's other atoms, these have drawn apart: Si–C from 1.88 to 2.85 Å.", "energy_eV": {"HSE06": -797.074}, "of_which_Kumagai_Oba_correction_eV": 2.135}], "search": {"charges_tried": [-4, -3, -2, -1, 0, 1, 2, 3, 4], "r2SCAN_relaxations_in_the_small_cell": 582, "r2SCAN_relaxations_in_the_main_cell": 45, "HSE06_relaxations": 18}, "host_crystal": {"lattice": "relaxed in r²SCAN", "primitive_cell_Å": ["3.0775 0.0000 0.0000", "-1.5388 2.6652 0.0000", "0.0000 0.0000 10.0765"], "atoms_Å": ["Si 0.0000 0.0000 10.0762", "Si 0.0000 0.0000 5.0380", "Si 0.0000 1.7768 2.5194", "Si 1.5388 0.8884 7.5577", "C 0.0000 0.0000 1.8885", "C 0.0000 0.0000 6.9268", "C 0.0000 1.7768 4.4143", "C 1.5388 0.8884 9.4526"], "static_permittivity_in_r2SCAN_xx_yy_zz": [9.7, 9.7, 10.4], "supercells": {"small": {"atoms": 96, "nearest_image_Å": 10.7}, "main": {"atoms": 160, "nearest_image_Å": 12.3, "matrix": [[0, 4, 0], [2, -1, -1], [-5, -2, 0]], "k_point": [0.188, 0.145, 0.25]}, "large": {"atoms": 320, "nearest_image_Å": 15.9}}}, "notes_on_the_results": {"notes_with_values_in_HSE06_unless_they_name_another_method": ["C_i(0) has another spin within 0.1 eV, so its spin is undecided."]}, "run_times": ["search of many r²SCAN relaxations, four at a time, in the small cell, 15 runs (97 to 98 atoms): 630 to 1,683 s each on 16 vCPUs (AMD EPYC).", "r²SCAN relaxation, in the main cell, 46 runs: 28 to 123 s each on 8 vCPUs (AMD EPYC, Intel Xeon).", "HSE06 band edges, in the primitive cell (8 atoms): 8 s on 32 vCPUs (AMD EPYC).", "r²SCAN band edges, in the primitive cell, 2 runs (8 atoms): 6 to 10 s each on 32 vCPUs (AMD EPYC).", "HSE06 relaxation, in the main cell, 19 runs: 5 to 11 s each on one H100.", "r²SCAN single point, in the main cell on 2×2×2 k-points, 22 runs: 30 to 87 s each on 16 vCPUs (AMD EPYC).", "r²SCAN single point, in the main cell, 9 runs: 22 to 46 s each on 8 vCPUs (AMD EPYC, Intel Xeon).", "r²SCAN relaxation, in the large cell: 31 s on 32 vCPUs (AMD EPYC).", "r²SCAN relaxation, in the large cell, 5 runs: 4 to 7 s each on one H100."]}